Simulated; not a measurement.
{"formula": "Cs2ZnSiSe4", "space_group": "Fddd", "property": "band gap", "method": {"name": "HSE06, without phonons or spin–orbit coupling, but for the values that name the coupling", "program": "dft", "known_error": "In our tests on 150 semiconductors to which it gave 1 to 4 eV, HSE06 missed the measured gap by 0.3 eV on average, and was up to about 1 eV too narrow in ionic ones."}, "notes": ["HSE06's band edges were sought on its k-mesh, at points where the ground state's bands lie at or near their edges, and where its own levels pointed to a narrower gap. So a place that symmetry doesn't fix is usually taken from those bands, and is only rough.", "Coordinates of k are in the reciprocal axes of the conventional cell."], "values": {"band_gap_eV": 3.5, "gap_type": "indirect", "valence_top_at": "near k = (0.56, 0, 0)", "conduction_bottom_at": "Γ", "least_direct_gap_eV": 3.54, "least_direct_gap_at": "Γ", "band_gap_with_spin_orbit_eV": 3.49}, "structure": {"origin_choice": 2, "cell": {"a": 6.067, "b": 13.681, "c": 25.202}, "sites": [["Cs", "16g", 0.125, 0.125, 0.303], ["Zn", "8a", 0.125, 0.125, 0.125], ["Si", "8b", 0.125, 0.125, 0.625], ["Se", "32h", 0.1031, 0.282, 0.8235]], "relaxed_in": "r²SCAN+rVV10", "starting_structure": "a calculated one from the Alexandria database"}, "ground_state": {"method": "r²SCAN+rVV10", "program": "dft", "energy_above_hull_meV_per_atom": 2, "band_gap_eV": 2.89, "magnetic_order": "none"}, "notes_on_the_results": {"notes": ["The gap with spin–orbit coupling is HSE06's, less the 0.01 eV that the coupling takes from the gap in r²SCAN on this structure."]}, "run_times": {"this_property": ["HSE06 single point with band energies (16 atoms, 24 k-points, bands at 3 k-points): 21 s on 32 vCPUs (Intel Xeon).", "r²SCAN single point, 2 runs (16 atoms): 14 s (20 k-points) and 38 s (80 k-points) on 4 vCPUs (Intel Xeon).", "r²SCAN single point with band energies (16 atoms, 20 k-points, bands at 45 k-points): 18 s on 16 vCPUs (Intel Xeon).", "r²SCAN single point with band energies (16 atoms, 20 k-points, bands at 11 k-points): 24 s on 4 vCPUs (Intel Xeon).", "r²SCAN+SOC single point with band energies (16 atoms, 20 k-points, with a search for the band edges over many further k-points): 22 s on 16 vCPUs (Intel Xeon).", "Together these used 27 vCPU-minutes.", "Of these, the runs added for a study of the band edges with spin–orbit coupling (methods run: r²SCAN, r²SCAN+SOC) used 16 vCPU-minutes.", "A calculation may also rest on runs that weren't added for it."]}}